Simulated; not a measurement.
{"formula": "Y2CuSn3", "space_group": "Fmmm", "property": "relaxed structure and formation energy", "method": {"name": "r²SCAN", "program": "dft", "known_error": "On alloys and other crystals with few anions or none in our tests, it missed measured formation enthalpies by 0.05 eV per atom and volumes by 1.5% on average. Its competing phases and elements may have used any of our builds. Put on one zero, their energies agreed within 0.13 meV per atom in nine of ten, but about one magnetic run in fifty ended in another state."}, "notes": ["The values with spin–orbit coupling rest on a further run, with no atom moved. All the others leave it out.", "The hull is built from a list of measured and predicted phases of these elements, in the same method. Most of those were relaxed by a learned potential and then loosely by DFT, which in a few left the potential's cell as it was.", "In our tests the cohesive energies of 22 transition metals missed by 0.4 eV per atom on average, and a compound carries its elements' errors in proportion.", "The states at the Fermi level are averaged over about 0.1 eV.", "A label such as Y1 counts that element's sites, in the structure's order.", "The formation energy is relative to hcp Y (ferromagnetic in r²SCAN, unlike the real metal; the moments lower that metal by about 40 meV per Y atom), fcc Cu and grey Sn.", "Our list of phases has no other structure of this formula, so none was compared.", "r²SCAN puts grey tin, the reference for Sn, about 0.1 eV per atom too far below white tin, the metal (against the real difference in Mehl et al., arXiv:2010.07168). So a metal's formation energy can be about 0.1 eV too high for each Sn atom, as our fit to measured intermetallics also finds, with a wide scatter. That changes its energy above the hull only where elemental Sn is a competing phase."], "values": {"formation_energy_eV_per_atom": -0.505, "energy_above_hull_meV_per_atom": 155, "cohesive_energy_eV_per_atom": 4.16, "band_gap_eV": 0.0, "states_at_fermi_level_per_eV_per_atom": 0.32, "unenhanced_sommerfeld_coefficient_mJ_per_K2_per_mol_of_atoms": 0.76, "density_g_per_cm3": 6.75, "volume_Å3_per_atom": 24.49, "magnetic_order": "none", "formation_energy_with_spin_orbit_eV_per_atom": -0.506, "band_gap_with_spin_orbit_eV": 0.0, "states_at_fermi_level_with_spin_orbit_per_eV_per_atom": 0.32, "dimensions_of_bonding": 3, "is_polar": false, "nearest_neighbours_Å": {"Cu–Sn": 2.45, "Y–Sn": 3.29}, "neighbours": {"Y1": "8 Sn (4 at 3.29 and 4 at 3.30 Å) and 4 Cu at 3.31 Å", "Y2": "10 Sn (4 at 3.29, 2 at 3.35 and 4 at 3.44 Å), 2 Cu at 3.45 Å and 1 Y at 3.94 Å", "Cu": "3 Sn (2 at 2.45 and 1 at 2.46 Å) and 6 Y (4 at 3.31 and 2 at 3.45 Å)", "Sn1": "1 Cu at 2.46 Å, 2 Sn at 2.80 Å and 6 Y (4 at 3.30 and 2 at 3.35 Å)", "Sn2": "1 Cu at 2.45 Å, 2 Sn at 2.76 and 2.80 Å and 6 Y (4 at 3.29 and 2 at 3.44 Å)"}, "lowest_mixture_of_other_formulas": [{"formula": "YSn2", "space_group": "Cmcm", "share_of_atoms": 0.5, "formation_energy_eV_per_atom": -0.639, "structure_is_from": "the Materials Project"}, {"formula": "YCuSn", "space_group": "F-43m", "share_of_atoms": 0.5, "formation_energy_eV_per_atom": -0.681, "structure_is_from": "our own calculations"}], "energy_above_that_mixture_meV_per_atom": 155}, "structure": {"cell": {"a": 8.257, "b": 9.056, "c": 15.719}, "sites": [["Y", "8f", 0.25, 0.25, 0.25], ["Y", "8g", 0.2385, 0, 0], ["Cu", "8i", 0, 0, 0.329], ["Sn", "8i", 0, 0, 0.1725], ["Sn", "16m", 0, 0.2283, 0.4122]], "relaxed_in": "r²SCAN", "before_relaxation": {"source": "a guess, made by putting other elements into a known structure and scaling its cell", "space_group": "Fmmm", "cell": {"a": 8.583, "b": 8.81, "c": 15.208}, "sites": [["Y", "8f", 0.25, 0.25, 0.25], ["Y", "8g", 0.2418, 0, 0], ["Cu", "8i", 0, 0, 0.3328], ["Sn", "8i", 0, 0, 0.1705], ["Sn", "16m", 0, 0.239, 0.4144]]}}, "notes_on_the_results": {"notes": ["DFT reaches this structure both by itself and after a learned potential has taken the relaxation's first steps. No distortion of lower symmetry was looked for, except any that an order of spins or orbitals brings, so the crystal may be unstable against one.", "No lower state came from starting with parallel spins."]}, "run_times": {"relaxation_and_ground_state": ["The learned potential PET-MAD, first guess at the structure, which DFT may not use (12 atoms): 13 s on 4 vCPUs (Intel Xeon).", "r²SCAN single point, 6 runs (12 atoms): from 12 s (128 k-points, light settings) to 30 s (288 k-points) on 4 vCPUs (AMD EPYC), summing to 2.3 min.", "r²SCAN relaxation, 2 runs (12 atoms): 13 s (128 k-points, 5 steps) and 22 s (288 k-points, 4 steps) on 16 vCPUs (AMD EPYC).", "r²SCAN relaxation (12 atoms, 63 k-points, 5 steps): 22 s on 4 vCPUs (AMD EPYC).", "r²SCAN single point with band energies (12 atoms, 189 k-points, bands at 137 k-points): 21 s on 16 vCPUs (AMD EPYC).", "r²SCAN single point with density of states (12 atoms, 75 k-points, 600-point k-mesh for the density of states): 11 s on 16 vCPUs (AMD EPYC).", "r²SCAN+SOC single point with density of states (12 atoms, 75 k-points, 600-point k-mesh for the density of states): 34 s on 16 vCPUs (AMD EPYC).", "Together these used 38 vCPU-minutes."]}}